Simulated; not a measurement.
{"material": "RuGa on GaAs(110)", "family": "metallic compounds on III–V and II–VI semiconductors", "design": {"semiconductor": "GaAs", "face": "(110)", "contact": "RuGa"}, "name": "RuGa on GaAs(110)", "semiconductor": "GaAs", "semiconductor_face": "(110)", "contact": "RuGa", "contact_structure": "relaxed from COD 1523920", "contact_space_group": "Pm-3m", "spin": "none, so any magnetic order is left out", "terminating_element": null, "segregated_element": null, "method": "Periodic cells of alternating semiconductor and contact, each with two interfaces and its own orientation of the contact, which takes the strain. The learned potential PET-MAD chose each cell's endings and arrangement. Our DFT code then relaxed all but the semiconductor's middle in r²SCAN (PAW, 480 eV). A barrier joins r²SCAN's Fermi level to the bulk's HSE06 band edges through the electrostatic potential in that middle, with spin–orbit coupling in the valence edge. It and the interface energy are means of the cell's two interfaces. The interface energy is against the bulk semiconductor and the strained contact, whose strain energy is the learned potential's, at the chemical potentials given, which are in the middle of any range that is left free, and against the pure element for any added atoms. That with no reservoir has each cell at the potentials that favour it least, of those that the two crystals allow. A relaxation has settled once its forces are under 0.12 eV/Å and the next step promises under 0.03 eV, or once they are under 0.35 eV/Å and two steps have gained under 0.03 eV.", "check_against_measurements": {"summary": "This method failed its comparison with measurements on such contacts. Against 47 published barriers of cleanly laid contacts on III–V crystals, nearly all pure metals and two on an antimony-covered face, it was 0.30 eV off (root mean square), and 0.19 eV too low on average. The difference between two contacts on one crystal was 0.22 eV off, which is worse than the 0.17 eV of predicting none, though the difference between two semiconductors under one metal did beat that. These compounds, the ordered alloys and interface energies are unchecked. So these values are this method's, and aren't known to be a real contact's.", "properties": {}}, "notes": ["arsenic's chemical potential is against its layers as r²SCAN relaxed them, which lie much further apart than in grey arsenic", "every interface is clean and at 0 K; the search lets the outer 3 to 4 Å of each crystal mix, which for a reactive metal can take up most or all of the contact, as that may be only 11 Å thick", "the search is short and can miss the lowest arrangement, and the barriers have no image lowering or band bending", "the k-mesh is shifted to leave out the zone's centre, so states at a band's very edge aren't sampled; a negative barrier means that the Fermi level lies in the band, and its size is rough", "VASP supplied the band edges' small steps from the k-mesh to the true extrema, and the spin–orbit shift"], "caution": "Some of these results are doubtful; see the notes after them.", "electron_barrier_eV": 0.84, "hole_barrier_eV": 0.38, "hse06_band_gap_eV": 1.23, "interface_energy_J_per_m2": 0.96, "interface_energy_with_no_reservoir_J_per_m2": 1.24, "values_are": "means over the cells", "cells_without_a_result": 0, "barrier_standard_error_eV": 0.1, "barrier_standard_error_is": "from the 0.14 eV by which such a contact's cells usually scatter", "chemical_potentials_against_the_elements_eV": {"Ga": -0.32, "As": -0.58, "Ru": -0.32}, "cells": [{"contact_face": "(100)", "contact_strains_percent": [0.3, -5.4], "area_angstrom2": 68.2, "formula": "As43Ga81Ru31", "electron_barrier_eV": 0.92, "hole_barrier_eV": 0.31, "interface_energy_J_per_m2": 0.95, "rough_electron_barriers_at_the_semiconductors_upper_and_lower_faces_from_the_field_in_its_middle_eV": [1.0, 0.83], "k_mesh": [6, 2, 1], "largest_force_eV_per_angstrom": 0.243, "relaxation_settled": false, "thickest_mixed_layer_angstrom": 0.0, "contact_atoms": 68, "contact_atoms_over_3.6_angstrom_from_the_semiconductors": 45, "structure_from_the_learned_potential": {"lattice_angstrom": [[0.0, 5.671, 0.0], [-12.029, 0.0, 0.0], [-4.839, 2.673, 43.077]], "species": ["Ga", "Ga", "Ga", "Ga", "Ga", "Ga", "Ga", "Ga", "Ru", "Ru", "Ru", "Ru", "Ru", "Ru", "Ru", "Ga", "Ga", "Ga", "As", "Ga", "Ga", "Ga", "Ga", "Ga", "Ga", "As", "As", "As", "Ga", "As", "As", "As", "Ga", "Ga", "Ga", "Ga", "Ga", "Ga", "As", "As", "As", "Ga", "As", "Ga", "As", "Ga", "As", "Ga", "As", "Ga", "As", "Ga", "As", "Ga", "As", "Ga", "As", "Ga", "As", "Ga", "As", "Ga", "As", "Ga", "As", "Ga", "As", "Ga", "As", "Ga", "As", "Ga", "As", "Ga", "As", "Ga", "As", "Ga", "As", "Ga", "As", "Ga", "As", "As", "As", "As", "Ga", "Ga", "Ga", "Ga", "Ga", "Ga", "As", "As", "As", "As", "As", "As", "Ga", "Ga", "Ga", "Ga", "Ga", "As", "As", "Ga", "As", "Ga", "Ga", "Ga", "Ga", "Ga", "Ga", "Ga", "Ga", "Ru", "Ru", "Ru", "Ru", "Ru", "Ru", "Ru", "Ru", "Ga", "Ga", "Ga", "Ga", "Ga", "Ga", "Ga", "Ga", "Ru", "Ru", "Ru", "Ru", "Ru", "Ru", "Ru", "Ru", "Ga", "Ga", "Ga", "Ga", "Ga", "Ga", "Ga", "Ga", "Ru", "Ru", "Ru", "Ru", "Ru", "Ru", "Ru", "Ru"], "cartesian_positions_angstrom": [[-7.191, 5.046, -17.496], [-1.21, 2.157, -17.495], [-4.199, 5.046, -17.445], [-10.203, 2.159, -17.462], [-10.201, 4.99, -17.464], [-7.138, 2.137, -17.452], [-1.189, 4.992, -17.444], [-4.195, 2.162, -17.438], [-8.652, 3.547, -15.979], [-5.725, 3.718, -15.913], [-8.648, 0.743, -15.889], [-11.753, 3.53, -15.914], [-2.68, 3.554, -15.884], [-11.736, 0.774, -15.868], [-2.65, 0.704, -15.742], [-4.407, 2.067, -14.694], [-10.198, 4.948, -14.59], [-7.102, 2.111, -14.43], [-1.241, 2.174, -14.401], [-10.126, 2.121, -14.365], [-4.213, 4.981, -14.354], [-7.271, 4.993, -14.345], [-1.066, 4.979, -14.331], [-6.088, 2.648, -12.068], [-10.038, 2.899, -12.06], [-4.041, 4.092, -12.057], [-7.955, 4.293, -12.023], [-12.033, 4.478, -12.031], [-1.859, 2.885, -11.96], [-10.016, 1.484, -10.035], [-2.028, 1.391, -10.03], [-5.998, 1.363, -10.007], [-4.024, 5.588, -10.075], [-8.02, 5.693, -10.024], [-12.018, 5.752, -9.972], [-6.009, 2.833, -8.027], [-2.011, 2.832, -8.024], [-10.013, 2.847, -8.008], [-8.018, 4.258, -8.023], [-4.003, 4.246, -8.019], [0.002, 4.253, -8.023], [0.0, 0.0, -6.015], [-2.005, 1.418, -6.015], [-8.019, 0.0, -6.015], [-10.024, 1.418, -6.015], [-4.01, 0.0, -6.015], [-6.015, 1.418, -6.015], [-10.024, 2.835, -4.01], [0.0, 4.253, -4.01], [-6.015, 2.835, -4.01], [-8.019, 4.253, -4.01], [-2.005, 2.835, -4.01], [-4.01, 4.253, -4.01], [-8.019, 0.0, -2.005], [-10.024, 1.418, -2.005], [-4.01, 0.0, -2.005], [-6.015, 1.418, -2.005], [0.0, 0.0, -2.005], [-2.005, 1.418, -2.005], [-6.015, 2.835, 0.0], [-8.019, 4.253, 0.0], [-2.005, 2.835, 0.0], [-4.01, 4.253, 0.0], [-10.024, 2.835, 0.0], [-12.029, 4.253, 0.0], [-4.01, 0.0, 2.005], [-6.015, 1.418, 2.005], [0.0, 0.0, 2.005], [-2.005, 1.418, 2.005], [-8.019, 0.0, 2.005], [-10.024, 1.418, 2.005], [-2.005, 2.835, 4.01], [-4.01, 4.253, 4.01], [-10.024, 2.835, 4.01], [-12.029, 4.253, 4.01], [-6.015, 2.835, 4.01], [-8.019, 4.253, 4.01], [0.0, 0.0, 6.015], [-2.005, 1.418, 6.015], [-8.019, 0.0, 6.015], [-10.024, 1.418, 6.015], [-4.01, 0.0, 6.015], [-6.015, 1.418, 6.015], [-8.025, 4.252, 8.018], [-12.032, 4.25, 8.018], [-4.009, 4.252, 8.018], [-2.009, 2.83, 8.025], [-10.026, 2.83, 8.026], [-6.017, 2.838, 8.024], [-12.034, 5.684, 10.014], [-8.019, 5.668, 10.028], [-4.019, 5.668, 10.029], [-6.019, 1.41, 10.028], [-2.008, 1.423, 10.037], [-10.03, 1.423, 10.038], [-4.038, 4.217, 12.011], [-8.004, 4.217, 12.01], [-12.036, 4.327, 12.044], [-10.038, 2.896, 12.022], [-2.005, 2.896, 12.022], [-6.021, 2.758, 12.088], [-8.161, 5.544, 14.041], [-3.887, 5.54, 14.043], [-2.05, 1.53, 14.028], [-9.999, 1.534, 14.031], [-0.009, 5.734, 14.072], [-6.022, 1.205, 14.046], [-8.957, 4.822, 16.336], [-3.08, 4.823, 16.338], [-12.029, 4.825, 16.351], [-6.02, 2.013, 16.372], [-2.909, 2.017, 16.387], [-9.128, 2.015, 16.39], [-12.029, 1.992, 16.594], [-6.017, 4.863, 16.598], [-7.539, 3.381, 17.908], [-4.495, 3.382, 17.907], [-10.515, 3.467, 17.929], [-1.517, 3.466, 17.927], [-4.482, 0.613, 17.95], [-7.552, 0.611, 17.953], [-1.525, 0.566, 17.972], [-10.508, 0.566, 17.976], [-6.018, 4.833, 19.462], [-12.034, 2.013, 19.48], [-6.018, 2.003, 19.484], [-3.029, 4.832, 19.496], [-9.004, 4.832, 19.499], [-9.039, 2.014, 19.503], [-2.994, 2.014, 19.502], [-12.034, 4.841, 19.503], [-1.503, 3.424, 21.025], [-10.533, 3.424, 21.018], [-7.518, 3.423, 21.022], [-4.523, 3.421, 21.013], [-1.508, 0.589, 21.027], [-10.532, 0.59, 21.03], [-7.516, 0.586, 21.02], [-4.521, 0.586, 21.019], [-3.022, 4.835, 22.548], [-12.031, 4.849, 22.56], [-9.02, 4.849, 22.55], [-6.019, 4.836, 22.558], [-3.016, 2.009, 22.551], [-12.033, 2.001, 22.559], [-9.022, 1.998, 22.548], [-6.02, 2.007, 22.559], [-1.509, 3.43, 24.09], [-10.516, 3.432, 24.065], [-7.536, 3.418, 24.113], [-4.517, 3.416, 24.102], [-1.52, 0.584, 24.06], [-10.524, 0.594, 24.116], [-7.522, 0.592, 24.074], [-4.515, 0.586, 24.084]]}, "structure_relaxed_in_r2scan": {"lattice_angstrom": [[0.0, 5.671, 0.0], [-12.029, 0.0, 0.0], [-4.821, 2.629, 43.236]], "species": ["Ga", "Ga", "Ga", "Ga", "Ga", "Ga", "Ga", "Ga", "Ru", "Ru", "Ru", "Ru", "Ru", "Ru", "Ru", "Ga", "Ga", "Ga", "As", "Ga", "Ga", "Ga", "Ga", "Ga", "Ga", "As", "As", "As", "Ga", "As", "As", "As", "Ga", "Ga", "Ga", "Ga", "Ga", "Ga", "As", "As", "As", "Ga", "As", "Ga", "As", "Ga", "As", "Ga", "As", "Ga", "As", "Ga", "As", "Ga", "As", "Ga", "As", "Ga", "As", "Ga", "As", "Ga", "As", "Ga", "As", "Ga", "As", "Ga", "As", "Ga", "As", "Ga", "As", "Ga", "As", "Ga", "As", "Ga", "As", "Ga", "As", "Ga", "As", "As", "As", "As", "Ga", "Ga", "Ga", "Ga", "Ga", "Ga", "As", "As", "As", "As", "As", "As", "Ga", "Ga", "Ga", "Ga", "Ga", "As", "As", "Ga", "As", "Ga", "Ga", "Ga", "Ga", "Ga", "Ga", "Ga", "Ga", "Ru", "Ru", "Ru", "Ru", "Ru", "Ru", "Ru", "Ru", "Ga", "Ga", "Ga", "Ga", "Ga", "Ga", "Ga", "Ga", "Ru", "Ru", "Ru", "Ru", "Ru", "Ru", "Ru", "Ru", "Ga", "Ga", "Ga", "Ga", "Ga", "Ga", "Ga", "Ga", "Ru", "Ru", "Ru", "Ru", "Ru", "Ru", "Ru", "Ru"], "cartesian_positions_angstrom": [[-7.229, 5.127, -17.559], [-1.221, 2.126, -17.533], [-4.188, 5.146, -17.47], [-10.239, 2.088, -17.46], [-10.234, 5.114, -17.464], [-7.133, 2.127, -17.48], [-1.2, 5.091, -17.469], [-4.206, 2.137, -17.465], [-8.684, 3.56, -16.085], [-5.763, 3.833, -15.93], [-8.589, 0.78, -15.859], [-11.755, 3.584, -16.03], [-2.686, 3.571, -16.014], [-11.817, 0.847, -15.789], [-2.696, 0.702, -15.656], [-4.449, 2.13, -14.755], [-10.209, 4.975, -14.686], [-7.044, 2.137, -14.481], [-1.295, 2.225, -14.376], [-10.123, 2.177, -14.384], [-4.203, 4.948, -14.309], [-7.344, 4.994, -14.302], [-1.053, 4.972, -14.302], [-6.089, 2.608, -12.066], [-10.066, 2.894, -12.084], [-4.046, 4.073, -12.023], [-7.954, 4.263, -11.998], [-12.072, 4.47, -12.015], [-1.867, 2.863, -11.933], [-10.016, 1.483, -10.044], [-2.038, 1.387, -10.008], [-5.998, 1.353, -9.993], [-4.023, 5.587, -10.05], [-8.02, 5.687, -10.008], [-12.025, 5.757, -9.966], [-6.01, 2.832, -8.021], [-2.012, 2.84, -8.016], [-10.018, 2.842, -8.011], [-8.021, 4.252, -8.019], [-4.007, 4.244, -8.009], [0.004, 4.256, -8.024], [0.0, 0.0, -6.015], [-2.005, 1.418, -6.015], [-8.019, 0.0, -6.015], [-10.024, 1.418, -6.015], [-4.01, 0.0, -6.015], [-6.015, 1.418, -6.015], [-10.024, 2.835, -4.01], [0.0, 4.253, -4.01], [-6.015, 2.835, -4.01], [-8.019, 4.253, -4.01], [-2.005, 2.835, -4.01], [-4.01, 4.253, -4.01], [-8.019, 0.0, -2.005], [-10.024, 1.418, -2.005], [-4.01, 0.0, -2.005], [-6.015, 1.418, -2.005], [0.0, 0.0, -2.005], [-2.005, 1.418, -2.005], [-6.015, 2.835, 0.0], [-8.019, 4.253, 0.0], [-2.005, 2.835, 0.0], [-4.01, 4.253, 0.0], [-10.024, 2.835, 0.0], [-12.029, 4.253, 0.0], [-4.01, 0.0, 2.005], [-6.015, 1.418, 2.005], [0.0, 0.0, 2.005], [-2.005, 1.418, 2.005], [-8.019, 0.0, 2.005], [-10.024, 1.418, 2.005], [-2.005, 2.835, 4.01], [-4.01, 4.253, 4.01], [-10.024, 2.835, 4.01], [-12.029, 4.253, 4.01], [-6.015, 2.835, 4.01], [-8.019, 4.253, 4.01], [0.0, 0.0, 6.015], [-2.005, 1.418, 6.015], [-8.019, 0.0, 6.015], [-10.024, 1.418, 6.015], [-4.01, 0.0, 6.015], [-6.015, 1.418, 6.015], [-8.021, 4.253, 8.012], [-12.028, 4.248, 8.013], [-4.006, 4.253, 8.013], [-2.006, 2.832, 8.02], [-10.021, 2.833, 8.019], [-6.014, 2.844, 8.022], [-12.029, 5.689, 9.998], [-8.008, 5.673, 10.014], [-4.018, 5.671, 10.017], [-6.013, 1.412, 10.024], [-2.002, 1.422, 10.026], [-10.026, 1.422, 10.024], [-4.034, 4.205, 11.988], [-7.99, 4.2, 11.98], [-12.028, 4.343, 12.029], [-10.035, 2.905, 11.989], [-1.993, 2.904, 11.991], [-6.01, 2.733, 12.094], [-8.188, 5.496, 14.014], [-3.823, 5.499, 14.027], [-2.052, 1.551, 14.002], [-9.975, 1.542, 13.995], [-0.006, 5.742, 14.074], [-6.012, 1.142, 14.064], [-8.915, 4.758, 16.288], [-3.098, 4.789, 16.318], [-12.022, 4.864, 16.35], [-6.011, 1.933, 16.372], [-2.849, 2.033, 16.357], [-9.192, 2.081, 16.32], [-12.024, 1.84, 16.698], [-6.021, 4.956, 16.692], [-7.488, 3.348, 17.859], [-4.522, 3.344, 17.816], [-10.593, 3.46, 17.921], [-1.436, 3.46, 17.9], [-4.4, 0.609, 18.075], [-7.708, 0.628, 18.03], [-1.65, 0.535, 18.066], [-10.311, 0.53, 18.031], [-6.019, 4.777, 19.471], [-12.028, 2.021, 19.523], [-6.017, 2.028, 19.507], [-3.033, 4.693, 19.565], [-9.008, 4.689, 19.607], [-9.052, 2.127, 19.614], [-2.998, 2.121, 19.574], [-12.029, 4.818, 19.541], [-1.468, 3.418, 21.244], [-10.577, 3.424, 21.286], [-7.466, 3.399, 21.233], [-4.57, 3.394, 21.24], [-1.53, 0.584, 20.963], [-10.533, 0.58, 20.967], [-7.509, 0.562, 20.946], [-4.511, 0.559, 20.946], [-3.028, 4.892, 22.624], [-12.053, 4.961, 22.675], [-9.004, 4.934, 22.626], [-6.015, 4.94, 22.66], [-3.021, 1.928, 22.631], [-12.059, 1.868, 22.672], [-9.006, 1.887, 22.614], [-6.015, 1.87, 22.664], [-1.496, 3.426, 24.08], [-10.511, 3.403, 24.014], [-7.548, 3.409, 24.057], [-4.58, 3.405, 24.108], [-1.576, 0.57, 24.299], [-10.503, 0.577, 24.364], [-7.522, 0.586, 24.31], [-4.443, 0.566, 24.279]]}}, {"contact_face": "(100)", "contact_strains_percent": [7.0, -5.4], "area_angstrom2": 91.0, "formula": "As60Ga110Ru40", "electron_barrier_eV": 0.77, "hole_barrier_eV": 0.45, "interface_energy_J_per_m2": 0.98, "k_mesh": [6, 2, 1], "largest_force_eV_per_angstrom": 0.11, "relaxation_settled": true, "thickest_mixed_layer_angstrom": 0.0, "contact_atoms": 90, "contact_atoms_over_3.6_angstrom_from_the_semiconductors": 70, "structure_from_the_learned_potential": {"lattice_angstrom": [[0.0, 5.671, 0.0], [-16.039, 0.0, 0.0], [1.529, -0.019, 44.688]], "species": ["Ga", "Ga", "Ga", "Ga", "Ga", "Ga", "Ga", "Ga", "Ga", "Ga", "Ru", "Ru", "Ru", "Ru", "Ru", "Ru", "Ru", "Ru", "Ru", "Ru", "Ga", "Ga", "Ga", "Ga", "Ga", "Ga", "Ga", "Ga", "Ga", "Ga", "As", "As", "Ga", "As", "Ga", "Ga", "Ga", "As", "Ga", "Ga", "Ga", "Ga", "As", "As", "As", "As", "As", "As", "As", "As", "Ga", "Ga", "Ga", "Ga", "Ga", "Ga", "Ga", "Ga", "As", "As", "As", "As", "Ga", "As", "Ga", "As", "Ga", "As", "Ga", "As", "Ga", "As", "Ga", "As", "Ga", "As", "Ga", "As", "Ga", "As", "Ga", "As", "Ga", "As", "Ga", "As", "Ga", "As", "Ga", "As", "Ga", "As", "Ga", "As", "Ga", "As", "Ga", "As", "Ga", "As", "Ga", "As", "Ga", "As", "Ga", "As", "Ga", "As", "Ga", "As", "Ga", "As", "Ga", "As", "Ga", "As", "Ga", "As", "As", "As", "As", "As", "Ga", "Ga", "Ga", "Ga", "Ga", "Ga", "Ga", "Ga", "As", "As", "As", "As", "As", "As", "As", "As", "Ga", "Ga", "Ga", "Ga", "As", "Ga", "Ga", "As", "Ga", "Ga", "As", "As", "Ga", "Ga", "Ga", "Ga", "Ga", "Ga", "Ga", "Ga", "Ga", "Ga", "Ru", "Ru", "Ru", "Ru", "Ru", "Ru", "Ru", "Ru", "Ru", "Ru", "Ga", "Ga", "Ga", "Ga", "Ga", "Ga", "Ga", "Ga", "Ga", "Ga", "Ru", "Ru", "Ru", "Ru", "Ru", "Ru", "Ru", "Ru", "Ru", "Ru", "Ga", "Ga", "Ga", "Ga", "Ga", "Ga", "Ga", "Ga", "Ga", "Ga", "Ru", "Ru", "Ru", "Ru", "Ru", "Ru", "Ru", "Ru", "Ru", "Ru"], "cartesian_positions_angstrom": [[-4.279, 4.878, -19.412], [-7.522, 4.873, -19.395], [-13.915, 2.026, -19.365], [-1.106, 2.039, -19.38], [-4.289, 2.043, -19.398], [-10.679, 2.035, -19.363], [-13.915, 4.862, -19.354], [-7.507, 2.044, -19.38], [-1.082, 4.864, -19.365], [-10.696, 4.863, -19.336], [-5.904, 0.608, -17.932], [-5.894, 3.511, -17.903], [-15.558, 0.628, -17.858], [-2.688, 0.611, -17.886], [-12.288, 0.627, -17.849], [-9.092, 0.617, -17.841], [-12.304, 3.402, -17.814], [-2.694, 3.481, -17.844], [-15.542, 3.407, -17.817], [-9.091, 3.462, -17.804], [-13.923, 4.875, -16.58], [-4.352, 2.042, -16.559], [-7.372, 2.057, -16.458], [-1.2, 2.052, -16.373], [-13.934, 2.042, -16.367], [-10.624, 2.05, -16.358], [-4.292, 4.858, -16.369], [-10.781, 4.846, -16.353], [-7.508, 4.855, -16.352], [-1.032, 4.846, -16.35], [-6.043, 1.652, -14.102], [-14.01, 1.186, -14.056], [-4.06, 5.746, -14.079], [-1.98, 1.495, -14.017], [-7.937, 5.69, -14.048], [-11.873, 5.533, -14.048], [-0.13, 5.551, -14.047], [-10.008, 1.44, -13.994], [-14.027, 2.726, -12.087], [-6.019, 2.926, -12.037], [-2.019, 2.891, -12.029], [-10.002, 2.856, -12.012], [-4.013, 4.341, -12.045], [-16.007, 4.194, -12.029], [-12.04, 4.177, -12.031], [-8.025, 4.314, -12.015], [-2.0, 1.427, -10.037], [-6.009, 1.457, -10.038], [-14.029, 1.391, -10.025], [-10.025, 1.413, -10.019], [0.004, 5.655, -10.046], [-12.029, 5.645, -10.046], [-4.012, 5.701, -10.02], [-8.008, 5.699, -10.009], [-14.034, 2.829, -8.027], [-2.002, 2.83, -8.025], [-10.024, 2.832, -8.02], [-6.01, 2.842, -8.019], [0.0, 4.25, -8.022], [-12.028, 4.247, -8.02], [-4.006, 4.26, -8.022], [-8.017, 4.255, -8.016], [-12.029, 0.0, -6.015], [-14.034, 1.418, -6.015], [-8.019, 0.0, -6.015], [-10.024, 1.418, -6.015], [-4.01, 0.0, -6.015], [-6.015, 1.418, -6.015], [0.0, 0.0, -6.015], [-2.005, 1.418, -6.015], [-10.024, 2.835, -4.01], [-12.029, 4.253, -4.01], [-6.015, 2.835, -4.01], [-8.019, 4.253, -4.01], [-2.005, 2.835, -4.01], [-4.01, 4.253, -4.01], [-14.034, 2.835, -4.01], [0.0, 4.253, -4.01], [-8.019, 0.0, -2.005], [-10.024, 1.418, -2.005], [-4.01, 0.0, -2.005], [-6.015, 1.418, -2.005], [0.0, 0.0, -2.005], [-2.005, 1.418, -2.005], [-12.029, 0.0, -2.005], [-14.034, 1.418, -2.005], [-6.015, 2.835, 0.0], [-8.019, 4.253, 0.0], [-2.005, 2.835, 0.0], [-4.01, 4.253, 0.0], [-14.034, 2.835, 0.0], [0.0, 4.253, 0.0], [-10.024, 2.835, 0.0], [-12.029, 4.253, 0.0], [-4.01, 0.0, 2.005], [-6.015, 1.418, 2.005], [0.0, 0.0, 2.005], [-2.005, 1.418, 2.005], [-12.029, 0.0, 2.005], [-14.034, 1.418, 2.005], [-8.019, 0.0, 2.005], [-10.024, 1.418, 2.005], [-2.005, 2.835, 4.01], [-4.01, 4.253, 4.01], [-14.034, 2.835, 4.01], [0.0, 4.253, 4.01], [-10.024, 2.835, 4.01], [-12.029, 4.253, 4.01], [-6.015, 2.835, 4.01], [-8.019, 4.253, 4.01], [0.0, 0.0, 6.015], [-2.005, 1.418, 6.015], [-12.029, 0.0, 6.015], [-14.034, 1.418, 6.015], [-8.019, 0.0, 6.015], [-10.024, 1.418, 6.015], [-4.01, 0.0, 6.015], [-6.015, 1.418, 6.015], [-0.004, 4.254, 8.017], [-4.014, 4.245, 8.019], [-12.033, 4.256, 8.02], [-8.026, 4.247, 8.02], [-2.011, 2.83, 8.022], [-14.038, 2.84, 8.022], [-10.029, 2.829, 8.024], [-6.02, 2.828, 8.028], [-16.04, 5.696, 10.012], [-12.045, 5.696, 10.018], [-8.027, 5.65, 10.043], [-4.021, 5.644, 10.045], [-6.022, 1.387, 10.024], [-2.017, 1.412, 10.023], [-10.032, 1.42, 10.033], [-14.042, 1.453, 10.042], [-0.019, 4.312, 12.021], [-4.042, 4.177, 12.03], [-8.007, 4.186, 12.026], [-12.046, 4.329, 12.039], [-2.002, 2.861, 12.014], [-10.055, 2.881, 12.022], [-14.052, 2.921, 12.044], [-6.025, 2.723, 12.084], [-2.015, 1.445, 13.994], [-8.174, 5.538, 14.045], [-3.878, 5.525, 14.051], [-10.027, 1.48, 14.01], [-15.987, 5.69, 14.054], [-12.097, 5.725, 14.073], [-6.019, 1.177, 14.051], [-14.07, 1.651, 14.118], [-9.112, 4.832, 16.338], [-2.829, 4.831, 16.339], [-15.589, 4.838, 16.344], [-12.376, 4.84, 16.354], [-2.672, 2.035, 16.352], [-5.981, 2.03, 16.36], [-9.278, 2.035, 16.366], [-15.467, 2.04, 16.469], [-12.455, 2.028, 16.524], [-5.975, 4.862, 16.578], [-1.141, 3.45, 17.802], [-10.783, 3.46, 17.83], [-7.592, 3.391, 17.817], [-4.353, 3.389, 17.809], [-1.143, 0.6, 17.834], [-10.778, 0.596, 17.868], [-4.339, 0.613, 17.841], [-7.605, 0.613, 17.854], [-13.979, 3.496, 17.899], [-13.986, 0.592, 17.923], [-2.753, 4.846, 19.328], [-9.176, 4.845, 19.354], [-15.593, 2.027, 19.371], [-5.974, 4.844, 19.35], [-12.372, 2.026, 19.385], [-2.736, 2.018, 19.352], [-9.198, 2.02, 19.373], [-5.974, 2.009, 19.358], [-15.608, 4.857, 19.386], [-12.359, 4.859, 19.401], [-10.777, 3.435, 20.864], [-7.578, 3.434, 20.838], [-4.365, 3.434, 20.819], [-1.158, 3.436, 20.838], [-13.983, 3.434, 20.874], [-10.776, 0.6, 20.874], [-7.579, 0.594, 20.849], [-4.365, 0.595, 20.828], [-1.159, 0.601, 20.847], [-13.984, 0.604, 20.881], [-12.379, 4.849, 22.361], [-9.175, 4.848, 22.349], [-5.972, 4.849, 22.324], [-2.766, 4.85, 22.319], [-15.59, 4.85, 22.345], [-12.375, 2.017, 22.364], [-9.175, 2.017, 22.349], [-5.975, 2.017, 22.322], [-2.767, 2.019, 22.321], [-15.59, 2.02, 22.344], [-10.774, 3.434, 23.859], [-7.576, 3.434, 23.835], [-4.371, 3.433, 23.804], [-1.161, 3.435, 23.82], [-13.989, 3.433, 23.854], [-10.773, 0.593, 23.848], [-7.576, 0.598, 23.825], [-4.373, 0.602, 23.795], [-1.16, 0.601, 23.807], [-13.99, 0.595, 23.842]]}, "structure_relaxed_in_r2scan": {"lattice_angstrom": [[0.0, 5.671, 0.0], [-16.039, 0.0, 0.0], [1.487, -0.027, 44.766]], "species": ["Ga", "Ga", "Ga", "Ga", "Ga", "Ga", "Ga", "Ga", "Ga", "Ga", "Ru", "Ru", "Ru", "Ru", "Ru", "Ru", "Ru", "Ru", "Ru", "Ru", "Ga", "Ga", "Ga", "Ga", "Ga", "Ga", "Ga", "Ga", "Ga", "Ga", "As", "As", "Ga", "As", "Ga", "Ga", "Ga", "As", "Ga", "Ga", "Ga", "Ga", "As", "As", "As", "As", "As", "As", "As", "As", "Ga", "Ga", "Ga", "Ga", "Ga", "Ga", "Ga", "Ga", "As", "As", "As", "As", "Ga", "As", "Ga", "As", "Ga", "As", "Ga", "As", "Ga", "As", "Ga", "As", "Ga", "As", "Ga", "As", "Ga", "As", "Ga", "As", "Ga", "As", "Ga", "As", "Ga", "As", "Ga", "As", "Ga", "As", "Ga", "As", "Ga", "As", "Ga", "As", "Ga", "As", "Ga", "As", "Ga", "As", "Ga", "As", "Ga", "As", "Ga", "As", "Ga", "As", "Ga", "As", "Ga", "As", "Ga", "As", "As", "As", "As", "As", "Ga", "Ga", "Ga", "Ga", "Ga", "Ga", "Ga", "Ga", "As", "As", "As", "As", "As", "As", "As", "As", "Ga", "Ga", "Ga", "Ga", "As", "Ga", "Ga", "As", "Ga", "Ga", "As", "As", "Ga", "Ga", "Ga", "Ga", "Ga", "Ga", "Ga", "Ga", "Ga", "Ga", "Ru", "Ru", "Ru", "Ru", "Ru", "Ru", "Ru", "Ru", "Ru", "Ru", "Ga", "Ga", "Ga", "Ga", "Ga", "Ga", "Ga", "Ga", "Ga", "Ga", "Ru", "Ru", "Ru", "Ru", "Ru", "Ru", "Ru", "Ru", "Ru", "Ru", "Ga", "Ga", "Ga", "Ga", "Ga", "Ga", "Ga", "Ga", "Ga", "Ga", "Ru", "Ru", "Ru", "Ru", "Ru", "Ru", "Ru", "Ru", "Ru", "Ru"], "cartesian_positions_angstrom": [[-4.205, 4.969, -19.456], [-7.444, 4.938, -19.467], [-13.815, 2.05, -19.353], [-1.039, 2.05, -19.405], [-4.227, 2.022, -19.462], [-10.648, 2.059, -19.384], [-13.85, 4.943, -19.359], [-7.402, 2.045, -19.471], [-1.028, 4.92, -19.374], [-10.603, 4.939, -19.396], [-5.864, 0.618, -17.96], [-5.809, 3.536, -18.031], [-15.496, 0.672, -17.97], [-2.612, 0.653, -17.972], [-12.212, 0.643, -17.935], [-8.973, 0.679, -18.019], [-12.22, 3.441, -17.633], [-2.651, 3.5, -17.84], [-15.492, 3.4, -17.706], [-8.947, 3.411, -17.766], [-13.899, 4.942, -16.628], [-4.312, 2.069, -16.661], [-7.221, 2.1, -16.445], [-1.188, 2.065, -16.358], [-13.852, 2.025, -16.362], [-10.557, 2.037, -16.372], [-4.226, 4.886, -16.413], [-10.528, 4.937, -16.642], [-7.448, 4.891, -16.413], [-0.989, 4.898, -16.403], [-6.089, 1.663, -14.108], [-14.182, 1.248, -14.039], [-4.095, 5.718, -14.12], [-2.043, 1.538, -14.011], [-7.87, 5.571, -14.076], [-12.089, 5.817, -13.596], [-0.284, 5.504, -14.042], [-10.033, 1.303, -14.056], [-14.15, 2.745, -12.03], [-6.037, 2.911, -12.031], [-2.087, 2.889, -12.005], [-9.999, 2.784, -12.042], [-4.059, 4.36, -12.035], [-16.093, 4.219, -11.99], [-12.082, 4.086, -11.966], [-8.056, 4.276, -12.009], [-2.046, 1.432, -10.02], [-6.038, 1.447, -10.037], [-14.063, 1.375, -10.008], [-10.051, 1.392, -10.022], [-0.047, 5.67, -10.008], [-12.054, 5.632, -10.001], [-4.045, 5.695, -10.004], [-8.031, 5.683, -10.006], [-14.057, 2.829, -8.02], [-2.027, 2.834, -8.015], [-10.03, 2.829, -8.021], [-6.027, 2.834, -8.02], [-0.021, 4.246, -8.012], [-12.043, 4.231, -8.001], [-4.028, 4.257, -8.014], [-8.03, 4.252, -8.014], [-12.029, 0.0, -6.015], [-14.034, 1.418, -6.015], [-8.019, 0.0, -6.015], [-10.024, 1.418, -6.015], [-4.01, 0.0, -6.015], [-6.015, 1.418, -6.015], [0.0, 0.0, -6.015], [-2.005, 1.418, -6.015], [-10.024, 2.835, -4.01], [-12.029, 4.253, -4.01], [-6.015, 2.835, -4.01], [-8.019, 4.253, -4.01], [-2.005, 2.835, -4.01], [-4.01, 4.253, -4.01], [-14.034, 2.835, -4.01], [0.0, 4.253, -4.01], [-8.019, 0.0, -2.005], [-10.024, 1.418, -2.005], [-4.01, 0.0, -2.005], [-6.015, 1.418, -2.005], [0.0, 0.0, -2.005], [-2.005, 1.418, -2.005], [-12.029, 0.0, -2.005], [-14.034, 1.418, -2.005], [-6.015, 2.835, 0.0], [-8.019, 4.253, 0.0], [-2.005, 2.835, 0.0], [-4.01, 4.253, 0.0], [-14.034, 2.835, 0.0], [0.0, 4.253, 0.0], [-10.024, 2.835, 0.0], [-12.029, 4.253, 0.0], [-4.01, 0.0, 2.005], [-6.015, 1.418, 2.005], [0.0, 0.0, 2.005], [-2.005, 1.418, 2.005], [-12.029, 0.0, 2.005], [-14.034, 1.418, 2.005], [-8.019, 0.0, 2.005], [-10.024, 1.418, 2.005], [-2.005, 2.835, 4.01], [-4.01, 4.253, 4.01], [-14.034, 2.835, 4.01], [0.0, 4.253, 4.01], [-10.024, 2.835, 4.01], [-12.029, 4.253, 4.01], [-6.015, 2.835, 4.01], [-8.019, 4.253, 4.01], [0.0, 0.0, 6.015], [-2.005, 1.418, 6.015], [-12.029, 0.0, 6.015], [-14.034, 1.418, 6.015], [-8.019, 0.0, 6.015], [-10.024, 1.418, 6.015], [-4.01, 0.0, 6.015], [-6.015, 1.418, 6.015], [-0.014, 4.248, 8.009], [-4.026, 4.23, 8.0], [-12.05, 4.252, 8.007], [-8.042, 4.242, 8.006], [-2.015, 2.829, 8.017], [-14.05, 2.833, 8.016], [-10.048, 2.833, 8.01], [-6.04, 2.828, 8.016], [-16.057, 5.682, 9.994], [-12.072, 5.692, 9.991], [-8.073, 5.662, 10.001], [-4.042, 5.63, 9.998], [-6.052, 1.368, 10.0], [-2.038, 1.39, 10.015], [-10.072, 1.422, 10.007], [-14.065, 1.443, 10.03], [-0.046, 4.279, 11.997], [-4.083, 4.08, 11.96], [-8.088, 4.203, 11.974], [-12.088, 4.349, 12.013], [-1.994, 2.79, 12.027], [-10.12, 2.875, 11.987], [-14.067, 2.908, 12.021], [-6.147, 2.731, 12.022], [-2.043, 1.307, 14.033], [-8.34, 5.471, 14.03], [-4.095, 5.808, 13.593], [-10.09, 1.512, 13.983], [-15.909, 5.58, 14.062], [-12.141, 5.699, 14.093], [-6.203, 1.225, 14.019], [-14.113, 1.681, 14.114], [-9.102, 4.866, 16.381], [-2.606, 4.923, 16.592], [-15.539, 4.867, 16.387], [-12.329, 4.867, 16.381], [-2.629, 2.028, 16.339], [-5.933, 2.006, 16.341], [-9.297, 2.047, 16.332], [-15.343, 2.081, 16.444], [-12.441, 2.046, 16.592], [-5.996, 4.924, 16.604], [-1.025, 3.411, 17.736], [-10.779, 3.464, 17.794], [-7.562, 3.378, 17.708], [-4.301, 3.43, 17.592], [-1.052, 0.664, 17.972], [-10.723, 0.631, 17.949], [-4.298, 0.623, 17.891], [-7.602, 0.651, 17.942], [-13.91, 3.518, 18.014], [-13.964, 0.597, 17.925], [-2.688, 4.916, 19.344], [-9.161, 4.893, 19.361], [-15.521, 2.02, 19.43], [-5.952, 4.922, 19.33], [-12.33, 1.998, 19.429], [-2.734, 2.033, 19.334], [-9.17, 2.028, 19.396], [-5.912, 2.024, 19.322], [-15.567, 4.916, 19.425], [-12.306, 4.947, 19.429], [-10.728, 3.478, 20.784], [-7.53, 3.475, 20.687], [-4.33, 3.497, 20.65], [-1.147, 3.461, 20.734], [-13.923, 3.469, 20.803], [-10.761, 0.642, 21.068], [-7.553, 0.645, 20.992], [-4.342, 0.65, 20.956], [-1.106, 0.636, 21.023], [-13.951, 0.623, 21.064], [-12.358, 4.804, 22.423], [-9.133, 4.809, 22.37], [-5.95, 4.8, 22.321], [-2.738, 4.8, 22.324], [-15.546, 4.789, 22.394], [-12.358, 2.142, 22.425], [-9.141, 2.145, 22.377], [-5.939, 2.147, 22.314], [-2.749, 2.14, 22.323], [-15.542, 2.148, 22.387], [-10.756, 3.492, 24.061], [-7.572, 3.465, 23.985], [-4.331, 3.472, 23.919], [-1.122, 3.467, 23.977], [-13.945, 3.476, 24.072], [-10.74, 0.647, 23.75], [-7.526, 0.643, 23.695], [-4.347, 0.627, 23.653], [-1.14, 0.635, 23.683], [-13.971, 0.646, 23.765]]}}], "notes_on_the_results": {"notes": ["the relaxation of cell 1 stopped before it had settled, so those values aren't a fully relaxed interface's", "the search could add or remove atoms at the chemical potentials given, as if from a reservoir, and the interface energy includes what that gained; had the two crystals been their only source, with pure elements left over, the same cells would give 1.24 J/m², or less if those elements reacted in turn", "the calculated gap is 0.2 to 0.4 eV narrower than the measured one"]}, "run_times": ["structure search with the learned potential PET-MAD, 4 runs (94 to 210 atoms): 483 to 1,467 s each on 16 vCPUs (AMD EPYC, Intel Xeon).", "r²SCAN relaxation in our DFT code (155 atoms): 1,266 s on 16 vCPUs (AMD EPYC).", "r²SCAN single point in our DFT code (155 atoms): 325 s on 60 vCPUs (AMD EPYC).", "r²SCAN relaxation in our DFT code (210 atoms): 790 s on 60 vCPUs (AMD EPYC).", "r²SCAN single point in our DFT code (210 atoms): 379 s on 60 vCPUs (AMD EPYC)."]}